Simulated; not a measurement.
{"formula": "AuAlO2", "space_group": "P6_3/mmc", "property": "surface energy and band edges", "of": {"face": "(1 0 -1 2)", "terminations": ["AuO, with half a plane of Al at 0.40 Å, AuO at 0.80 Å, half a plane of O at 1.59 Å and AuO at 2.32 Å beneath it as cut", "half a plane of O, with half a plane of Al at 1.13 Å and 2 O at 2.29 Å beneath it as cut"]}, "method": {"name": "r²SCAN on a slab", "program": "dft"}, "notes": ["The cut isn't flat, but goes round some atoms.", "The slab's two sides differ, so its energy and stress are their means, and any pair of numbers is in the order of the terminations.", "The slab is bare and stoichiometric. A learned potential (PET-OMat) chose its cut.", "The values leave out spin–orbit coupling."], "caution": "Some of these results are doubtful; see the notes after them.", "values": {"mean_surface_energy_J_per_m2": null, "ionisation_energy_eV": null, "electron_affinity_eV": null}, "structure": {"cell": {"a": 2.9, "c": 12.225}, "sites": [["Au", "2c", "1/3", "2/3", 0.25], ["Al", "2a", 0, 0, 0], ["O", "4f", "1/3", "2/3", 0.0771]], "relaxed_in": "r²SCAN", "starting_structure": "a calculated one from the Materials Project", "slab": {"atoms": 64, "thickness_A": 18.6, "surface_cell": {"a": 2.9, "b": 13.22, "gamma": 90.0}}}, "ground_state": {"method": "r²SCAN", "program": "dft", "energy_above_hull_meV_per_atom": 15, "magnetic_order": "none"}, "notes_on_the_results": {"notes": ["As cut, the slab has an electric field inside, from a polar cut or from charge that passes between its sides, and it wasn't relaxed. Another termination of this face needn't have one. Such a field tilts a slab's levels, and makes its energy depend on its thickness. So its figures are unreliable, and none is given as a value.", "The cut breaks 10.4 Al–O (1.92 Å) and 5.2 Au–O (2.11 Å) bonds per nm², besides 10.4 Au–Au (2.90 Å) contacts, for the two new faces together.", "The remaining notes are on the crystal's structure and ground state.", "In our tests on compounds of Rh, Ir, Pd, Pt or Au with oxygen or a halogen, so narrow a gap in r²SCAN was typically 45 to 65% narrower than HSE06's, which may itself be too wide."], "on_the_method": {"known_error": "None applies, since it gives no value."}}, "run_times": {"this_property": ["The learned potential PET-OMat, first guess at the structure, which DFT may not use (8 atoms): 7 s on 4 vCPUs (Intel Xeon).", "The learned potential PET-OMat, screening and relaxations of candidate slabs, 4 runs (at most 128 atoms): from 24 s (1 face) to 6.2 min (13 faces) on 16 vCPUs, summing to 9.8 min.", "r²SCAN relaxation in a fixed cell (40 atoms, 12 k-points, cell with vacuum, 5 steps): 84 s on 4 vCPUs (Intel Xeon Platinum 8259CL).", "r²SCAN relaxation in a fixed cell, 4 runs (cell with vacuum): from 25 s (56 atoms, 16 k-points, 4 steps) to 2.2 min (64 atoms, 39 k-points, 6 steps) on 16 vCPUs (AMD EPYC), summing to 4.5 min.", "r²SCAN single point, 10 runs: from 6 s (8 atoms, 98 k-points) to 1.7 min (8 atoms, 2,565 k-points) on 4 vCPUs, summing to 5.3 min.", "r²SCAN single point, 9 runs (cell with vacuum): from 13 s (16 atoms, 361 k-points) to 3.0 min (64 atoms, 95 k-points) on 16 vCPUs (AMD EPYC), summing to 11 min.", "r²SCAN single point with band energies (56 atoms, 30 k-points, bands at 27 k-points, cell with vacuum): 38 s on 16 vCPUs (AMD EPYC).", "r²SCAN single point with band energies, 2 runs (8 atoms, bands at 1 k-point): 6 s (243 k-points) and 6 s (98 k-points) on 4 vCPUs (AMD EPYC).", "HSE06 single point with band energies (8 atoms, 243 k-points, bands at 2 k-points): 13 s on 16 vCPUs (AMD EPYC).", "HSE06 single point, 2 runs (40 atoms, cell with vacuum): 71 s (12 k-points) and 2.1 min (14 k-points) on 16 vCPUs (AMD EPYC).", "Together these used 8.4 vCPU-hours.", "These runs were for 4 cuts of its faces together."]}}